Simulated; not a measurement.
{"property": "capture of carriers at a defect's level", "host": "monoclinic ZrO₂", "formula": "ZrO2", "space_group": "P2_1/c", "defect": "Cr on a site of Zr", "symbol": "Cr_Zr", "level": "(+2/+1)", "series": ["Capture at the levels of Cr_Zr in monoclinic ZrO₂", "Capture at the (+2/+1) level of Cr_Zr in monoclinic ZrO₂, alone and with a neighbouring defect", "Capture at the (+2/+1) level of defects on a site of Zr in monoclinic ZrO₂", "Capture at the (+2/+1) level of Cr on a cation's site, in several hosts"], "method": "Every value is calculated by DFT, and not measured, in our plane-wave PAW DFT code. Each is under its method's name: the screened hybrid HSE06; DD-r²SCAN, which is r²SCAN with a share of 1/ε∞ = 0.206 of unscreened exact exchange; the middle-range hybrid HISS; or plain r²SCAN, whose gap is too narrow. The cell has 144 sites, on r²SCAN's lattice, with one mean-value k-point and smooth cutoffs centred on 510 eV (HSE06 and HISS) and 540 eV (DD-r²SCAN and r²SCAN). Each charge's start came from a search of many sites, shapes and spins in r²SCAN and HSE06. HSE06 relaxed those starts. To find two states that a downhill path joins, one charge's structure is then given the other charge and relaxed. Each method relaxed both states at those spins, and followed each along the line through the minima, with closed shells kept unpolarised. Lower electronic states were searched for at both minima's structures, and not at the other points. The points take a looser SCF tolerance than the default, which moved a test's energy by under 0.2 meV. Where the carrier leaves its orbital on the defect, the difference of the two curves is extended as a straight line. Levels have Kumagai and Oba's correction (Phys. Rev. B 89, 195205), and count from that method's own band edges. The ions beyond the cell are added, as a second vibration that a point charge displaces, to the relaxation energies, Huang–Rhys factors, light, barriers and cross-sections. Cross-sections follow Alkauskas, Yan and Van de Walle (Phys. Rev. B 90, 075202), on each method's anharmonic curves. All take HSE06's electron–phonon coupling with the bands within 26 meV of the edge, uncorrected for the cell's charge, and a point charge's Sommerfeld factor at HSE06's harmonic mean mass. That analysis is by our own code. There is no spin–orbit coupling, dispersion term, vibrational entropy or narrowing of the gap by vibrations.", "lab_check": {"result": "This kind missed most of the marks that were set before it was compared with measurements. Only its levels passed. The figures are HSE06's, mostly for Si, Ge and GaN, and no gate oxide or silicon nitride was checked.", "levels": "Passed in HSE06 and DD-r²SCAN, and missed in the other two. 55 of 57 were found, and missed by 0.13 eV on average (10% of the gap), and by up to 0.67. DD-r²SCAN's missed by 0.13, HISS's by 0.18 and r²SCAN's by 0.28. Differences within a host missed by 0.14 eV, which is 90% of their mean size, though those over 0.2 eV had the right sign in 93% of pairs. The only three in oxides (Ga₂O₃ and ZnO) were all about 0.4 eV too shallow (34 to 71% of their depth). HSE06's gaps of GaN and AlN are 8% too narrow, and the other hybrids' 5 to 16% too wide. Oxides' gaps may be further off.", "relaxation_energies": "Missed. 20 were too large by 0.17 eV on average (53% of the measured mean), as an offset and not a factor, and the other hybrids' were larger still. In GaN about 0.07 eV of that comes from how the measured ones are defined. Changes within a host were good to 28%, and those over 0.1 eV had the right sign in 96% of pairs. Ten phonon energies were 37% too low, largely as they leave out the ions beyond the cell.", "light": "Missed. All 16 energies were too low, by 0.45 eV on average (17%; DD-r²SCAN's missed by 12% and HISS's by 11%) and by up to 1.3 in ZnO, though changes over 0.2 eV within a host all had the right sign. Ten widths in GaN were within 11% on average, but their order was unreliable.", "cross_sections": "Missed badly. 30 of 44 got a value. The 16 that release under three times their relaxation energy were off by a median factor of 10, and by up to 10⁵. The other 14 were off by a median factor of about 6,000, and by up to 10¹⁰ or more, nearly all too low, as were all 7 at attractive centres.", "barriers": "Missed. The cross-sections' own had a value for only 11, which missed by 0.02 eV on average, or as much as their size. Of the 16 classical barriers on the curves, 8 were under 0.1 eV, and the rest were 0.12 to 2.3 eV. So a high barrier or a small cross-section here doesn't show that the real capture is slow."}, "known_error": "A random sample, of 69 levels of 25 defects, was repeated in HSE06 in a cell about twice as large, at one k-point. In gaps over 2 eV the levels moved by 0.3% of the gap on average, the relaxation energies by 1.5% of their mean and the barriers by 5% of theirs. In narrower gaps those were 1.3%, 7% and 27%, the last mostly in a few cases. Cross-sections typically moved under twofold, but at worst by over 10⁵ (in Ge). By the later, fuller set of those repeats, about one in nine distances between the minima, and one in seven Huang–Rhys factors, moved by 10% or more. Searching 26 crossings in all coordinates changed their barriers by about 20% of their mean, and lowered 5 by over 0.1 eV. In a small cell, VASP's HSE06 repeated 172 sums of the two relaxation energies to 0.3% of their mean in the wider gaps, and to 0.5% in the narrower. In one more it ended in another electronic state, and was 55% higher. A barrier that rests on an extended curve is rough. Searching 47 defects again, with three times the random moves, found a state that was over 0.1 eV lower at 5 of their 154 stable charges (3%), all in oxides.", "definitions": "Q is the mass-weighted distance along the straight line from the higher charge's minimum (x = 0) to the lower's (x = 1). A charge's relaxation energy is its energy at the other's structure above its own minimum. Its phonon energy is from the cell's curvature along Q about that minimum, and its Huang–Rhys factor counts the phonons in its relaxation. A barrier on the curves is the least classical energy at which the two states meet, with the carrier at its band's edge. Tunnelling or a crossing off the line can make a real activation energy far lower, and a repulsive centre's field adds to it. Marcus's is (released − λ)²/4λ, for the mean relaxation energy λ, where the two are within twofold. A capture is inverted if it releases more than the final charge's relaxation energy. Light's energies are vertical ones, between the level and that band's edge. They're given where they lie in the gap and both charges keep the carrier on the defect, and don't show that it glows. A width is at half height, for a Gaussian. It takes one vibration along the line for all those in the cell, and so is narrower than they would give wherever soft and stiff ones both take part. A cross-section is for direct capture by many phonons alone, into one final structure, and is the coefficient over √(3kT/m), with the density-of-states mass. It leaves out capture through excited or hydrogen-like states, other vibrations, Auger capture and light, so a real one can be far larger. The carrier is taken to be in its band, though many oxides trap holes by themselves. A host's atom between the sites, with an empty site beside it, has sometimes just swung aside by about 1 Å, with its bonds whole. A small v is a vacancy.", "notes_with_values_in_HSE06_unless_they_name_another_method": ["In this host HSE06 traps a hole with no defect, about 0.18 eV from its band's edge. So a defect binds one only by as much as its level is deeper than that.", "Some of these results are doubtful; see the notes after them."], "band_gap_eV": {"HSE06": 5.29, "DD-r²SCAN": 6.01, "HISS": 6.14, "r²SCAN": 4.15}, "level_above_valence_band_eV": {"HSE06": 0.47, "DD-r²SCAN": 0.64, "HISS": 0.44, "r²SCAN": 0.28}, "distance_between_the_minima_u½Å": {"HSE06": 3.14, "DD-r²SCAN": 3.01, "HISS": 3.51, "r²SCAN": 2.54}, "longest_move_of_an_atom_Å": {"HSE06": 0.4, "DD-r²SCAN": 0.38, "HISS": 0.45, "r²SCAN": 0.33}, "part_of_each_relaxation_energy_from_ions_beyond_the_cell_eV": 0.27, "states": [{"charge": 2, "net_spin_μB": 0, "structure_in_HSE06": "One Cr lies on a 7-fold site of Zr, with 5 O at 1.62 to 1.95 Å.", "relaxation_energy_eV": {"HSE06": 1.18, "DD-r²SCAN": 1.19, "HISS": 1.33, "r²SCAN": 0.9}, "phonon_energy_meV": {"HSE06": 38, "DD-r²SCAN": 39, "HISS": 39, "r²SCAN": 38}, "Huang_Rhys_factor": {"HSE06": 27.0, "DD-r²SCAN": 27.0, "HISS": 30.0, "r²SCAN": 20.0}}, {"charge": 1, "net_spin_μB": 1, "structure_in_HSE06": "One Cr lies 0.30 Å from a 7-fold site of Zr, with 6 O at 1.61 to 2.28 Å.", "relaxation_energy_eV": {"HSE06": 1.25, "DD-r²SCAN": 1.26, "HISS": 1.4, "r²SCAN": 1.03}, "phonon_energy_meV": {"HSE06": 28, "DD-r²SCAN": 29, "HISS": 27, "r²SCAN": 29}, "Huang_Rhys_factor": {"HSE06": 38.0, "DD-r²SCAN": 37.0, "HISS": 44.0, "r²SCAN": 29.0}}], "electron_capture": {"reaction": "Cr_Zr(+2) + e⁻ → Cr_Zr(+1)", "centre": "attractive", "energy_released_eV": {"HSE06": 4.82, "DD-r²SCAN": 5.37, "HISS": 5.69, "r²SCAN": 3.87}, "barrier_rests_on_an_extended_curve_in": "HSE06, DD-r²SCAN, HISS and r²SCAN", "barrier_on_the_curves_eV": {"HSE06": "over 2.5", "DD-r²SCAN": "over 2.5", "HISS": "over 2.5", "r²SCAN": "over 2.5"}, "Marcus's_barrier_eV": {"HSE06": "over 2.5", "DD-r²SCAN": "over 2.5", "HISS": "over 2.5", "r²SCAN": 2.19}, "emitted_light_eV": {"HSE06": 3.57, "DD-r²SCAN": 4.1, "HISS": 4.3, "r²SCAN": 2.84}, "its_width_at_0_K_eV": {"HSE06": 0.54, "DD-r²SCAN": 0.55, "HISS": 0.55, "r²SCAN": 0.52}, "doubts_on_the_cross_section": "In HSE06 the capture releases over three times its relaxation energy, where one vibration gives far too little, and other routes usually take over. An attractive centre often captures much faster through its hydrogen-like states.", "direct_multiphonon_cross_section_at_300_K_cm²": {"HSE06": "under 1e-24", "DD-r²SCAN": "under 1e-24", "HISS": "under 1e-24", "r²SCAN": "under 1e-24"}, "in_HSE06": {"coupling_eV_per_u½Å": 0.0066, "coupling_taken_at": "Cr_Zr(+2)", "Sommerfeld_factor_at_300_K": 19.0}}, "hole_capture": {"reaction": "Cr_Zr(+1) + h⁺ → Cr_Zr(+2)", "centre": "repulsive", "energy_released_eV": {"HSE06": 0.47, "DD-r²SCAN": 0.64, "HISS": 0.44, "r²SCAN": 0.28}, "barrier_on_the_curves_eV": {"HSE06": 0.13, "DD-r²SCAN": 0.08, "HISS": 0.18, "r²SCAN": 0.13}, "Marcus's_barrier_eV": {"HSE06": 0.11, "DD-r²SCAN": 0.07, "HISS": 0.15, "r²SCAN": 0.12}, "absorbed_light_that_frees_the_carrier_eV": {"HSE06": 1.72, "DD-r²SCAN": 1.91, "HISS": 1.84, "r²SCAN": 1.31}, "direct_multiphonon_cross_section_at_300_K_cm²": {"HSE06": 3.3e-20, "DD-r²SCAN": 2.5e-19, "HISS": 4.9e-21, "r²SCAN": 2.6e-20}, "its_range_among_the_hybrids_in_decades": 1.7, "in_HSE06": {"coupling_eV_per_u½Å": 0.0062, "coupling_taken_at": "Cr_Zr(+2)", "Sommerfeld_factor_at_300_K": 0.0033, "coefficient_at_300_K_cm³_per_s": 2.1e-13, "cross_section_cm²": {"150 K": 6.8e-22, "450 K": 2e-19}, "its_activation_energy_near_300_K_eV": 0.13}}, "agreement_between_methods": {"the_level_lies": {"in the gap's lower half": "HSE06, DD-r²SCAN, HISS and r²SCAN"}, "the_lower_barrier_on_the_curves_is": {"the hole's": "HSE06, DD-r²SCAN, HISS and r²SCAN"}, "the_electron's_capture_is": {"inverted": "HSE06, DD-r²SCAN, HISS and r²SCAN"}, "the_hole's_capture_is": {"not inverted": "HSE06, DD-r²SCAN, HISS and r²SCAN"}, "range_of_λ_among_the_hybrids_as_percent_of_its_mean": 12}, "atoms_in_HSE06": {"orbital_that_takes_the_carrier": "By Löwdin's projections at x = 0.5 and one k-point, which can make like atoms differ, it has 65% on Cr1 (mostly d), 11% on O2 (mostly p) and 10% on O3 (mostly p), and 1% on the half of the atoms that is furthest from the defect.", "bonds_and_near_distances_that_change_most_Å_from_+2_to_+1": ["O2–Zr4 2.991 → 2.550", "O2–Cr1 1.670 → 2.035", "O2–Zr1 2.449 → 2.178", "O2–Zr2 2.546 → 2.309", "O6–Cr1 2.485 → 2.276", "Zr3–O3 2.326 → 2.164"], "columns": "atom | place at x = 0, in Å from the defect's middle | move to x = 1, in Å | moments at x = 0 and 1, in μB | Bader charges likewise", "nearest_atoms": ["Cr1 | 0.00 0.00 0.00 | 0.02 -0.06 -0.05 | 0.00 1.11 | 2.33 2.25", "O1 | -0.73 1.21 0.79 | 0.04 -0.10 0.00 | 0.00 -0.14 | -0.92 -0.91", "O2 | 0.82 -0.92 1.12 | 0.05 -0.31 0.24 | 0.00 0.00 | -0.97 -1.30", "O3 | -1.30 -1.06 -0.22 | -0.04 -0.11 0.00 | 0.00 0.03 | -1.03 -1.16", "O4 | -0.50 0.56 -1.75 | 0.00 -0.02 0.04 | 0.00 -0.01 | -1.20 -1.19", "O5 | 1.55 0.97 -0.67 | 0.10 0.03 -0.04 | 0.00 0.00 | -1.25 -1.32", "O6 | 1.40 -1.68 -1.18 | -0.09 0.09 0.05 | 0.00 0.00 | -1.34 -1.35", "Zr1 | 2.49 -2.60 0.49 | -0.08 0.06 0.05 | 0.00 0.00 | 2.73 2.73", "Zr2 | 2.09 -0.32 3.25 | -0.05 -0.06 -0.08 | 0.00 0.00 | 2.74 2.73", "Zr3 | -2.73 -2.69 0.63 | 0.04 0.03 -0.02 | 0.00 0.00 | 2.74 2.74", "Zr4 | -0.28 -3.11 2.84 | 0.05 0.06 -0.05 | 0.00 0.00 | 2.70 2.72"]}, "curves_in_HSE06": {"columns": "x | Q in u½Å | the cell's energy in eV above its own minimum, of Cr_Zr(+2) | of Cr_Zr(+1). Brackets mark a point that the curve leaves out, as one charge's electrons are changing their state there or before it, and a dash one that wasn't obtained.", "points": ["-0.90 | -2.82 | 2.651 | –", "-0.71 | -2.23 | 1.447 | –", "-0.51 | -1.60 | 0.640 | –", "-0.33 | -1.03 | 0.233 | (1.932)", "0.00 | 0.00 | 0.000 | 0.979", "0.25 | 0.78 | 0.089 | 0.517", "0.50 | 1.57 | 0.300 | 0.224", "0.75 | 2.35 | 0.581 | 0.056", "1.00 | 3.14 | 0.908 | 0.000", "1.40 | 4.38 | 1.531 | 0.154", "1.77 | 5.56 | 2.315 | 0.636", "2.11 | 6.61 | (3.269) | 1.448", "2.42 | 7.60 | (4.516) | 2.658"]}, "repeats": {"HSE06_in_72_sites_at_one_k_point": {"level_above_valence_band_eV": 0.58, "distance_u½Å": 2.69, "relaxation_energies_eV": [1.15, 1.22], "barriers_eV": {"electron": "over 2.5", "hole": 0.08}, "sum_of_that_cell's_own_two_relaxation_energies_at_those_structures_eV": {"HSE06 in our DFT code": 1.694, "HSE06 in VASP 6.6.1, at 600 eV": 1.69, "the RPA on HSE06's orbitals, in our DFT code, for which one k-point is rough, above all in a narrow gap": 1.589}}, "HSE06_in_288_sites_at_one_k_point": {"level_above_valence_band_eV": 0.51, "distance_u½Å": 3.13, "relaxation_energies_eV": [1.17, 1.25], "barriers_eV": {"electron": "over 2.5", "hole": 0.11}, "cross_sections_at_300_K_cm²": {"electron": "under 1e-24", "hole": 4.1e-20}}, "hole's_barrier_in_HSE06_by_a_search_in_all_coordinates_eV": "0.11"}, "host_crystal": {"primitive_cell_Å": ["5.1534 0.0000 -0.0098", "0.0000 5.2249 0.0000", "-0.8617 0.0000 5.2606"], "supercell_matrix": [[-1, -2, -1], [1, -2, 1], [-2, 1, 1]], "nearest_image_Å": 12.5, "means_over_directions_in_r²SCAN": {"optical_permittivity": 4.86, "static_permittivity": 20.1, "mean_longitudinal_optical_phonon_meV": 87}, "masses_of_one_band_and_valley_in_HSE06": {"electron": {"density_of_states": 3.1, "harmonic_mean": 1.4}, "hole": {"density_of_states": 3.3, "harmonic_mean": 2.6}}}, "notes_on_the_results": {"notes_with_values_in_HSE06_unless_they_name_another_method": ["The search for starts, in HSE06 or r²SCAN, met a state well under its own lowest Cr_Zr(+2), at this charge or another, in which the host had rearranged further or another defect had formed. That state wasn't taken as a start.", "In the search for starts Cr_Zr(+2) had another spin within 0.1 eV, so its spin is undecided.", "At the other charge's structure Cr_Zr(+2) has a lower electronic state than the one whose values are given: by 0.27 eV in HSE06 (net spin 2 μB), 0.35 eV in DD-r²SCAN (net spin 0 μB), 0.44 eV in HISS (net spin 0 μB) and 0.13 eV in r²SCAN (net spin 0 μB).", "With no defect, this host traps two holes in HSE06 as an O–O bond, and this level is little deeper than that, if at all. "]}, "run_times": ["HSE06 relaxation and search for lower electronic states in our DFT code, 3 runs (144 atoms): 28 to 32 s each on one H200.", "HSE06 in our DFT code: both charges' relaxations, the points of both curves, and the searches for lower electronic states, 3 runs (72 to 288 atoms): 111 to 606 s each on one H200.", "HSE06 relaxation of the perfect supercell, and band edges in the primitive cell, in our DFT code, 3 runs (72 to 288 atoms): 16 to 21 s each on one H200.", "HSE06 electron–phonon couplings with the band edges in our DFT code, 2 runs (144 to 288 atoms): 59 to 206 s each on one H200.", "DD-r²SCAN in our DFT code: both charges' relaxations, the points of both curves, and the searches for lower electronic states (144 atoms): 251 s on one H200.", "DD-r²SCAN relaxation of the perfect supercell, and band edges in the primitive cell, in our DFT code (144 atoms): 24 s on one H200.", "HISS in our DFT code: both charges' relaxations, the points of both curves, and the searches for lower electronic states (144 atoms): 317 s on one H200.", "HISS relaxation of the perfect supercell, and band edges in the primitive cell, in our DFT code (144 atoms): 33 s on one H200.", "r²SCAN in our DFT code: both charges' relaxations, the points of both curves, and the searches for lower electronic states (144 atoms): 885 s on 32 vCPUs (AMD EPYC).", "r²SCAN relaxation of the perfect supercell, and band edges in the primitive cell, in our DFT code (144 atoms): 12 s on 32 vCPUs (AMD EPYC).", "HSE06 search for the two states' crossing in all coordinates, in our DFT code (144 atoms): 313 s on one H200.", "two points in the RPA on HSE06's orbitals in our DFT code, in the small cell, 2 runs (72 atoms): 124 to 174 s each on one H200."]}